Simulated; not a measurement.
{"formula": "ScTiN2", "space_group": "R-3m", "property": "surface energy and work function", "of": {"face": "(0 0 0 1)", "termination": "half a plane of Sc, with N at 1.33 Å beneath it as cut"}, "method": {"name": "r²SCAN on a slab", "program": "dft", "known_error": "In our r²SCAN tests, work functions were 0.2 eV too low on average and up to 0.7 (37 faces of 16 crystals), and five elements' mean surface energies within 21% of measurement; compounds' are untested."}, "notes": ["Those differ slightly, which adds to the error of any difference between the runs, and can by itself fail a check.", "The surface stress is rough: in our test on one face of a metal, it went from 0.8 to 1.9 N/m with the mesh and the thickness.", "The cut leaves half of one plane on each side, and a face that ends in a whole plane can have very different values.", "The cut breaks 36.8 Sc–N (2.22 Å), 36.8 Sc–Ti (3.08 Å) and 24.5 Sc–Sc (3.07 Å) bonds per nm², for the two new faces together.", "The slab is bare and stoichiometric. A learned potential (PET-OMat) chose its cut and starting positions, from which r²SCAN relaxed it. A reconstruction may have been missed, and no other thickness was tried."], "structure": {"cell": {"a": 3.068, "c": 15.154}, "sites": [["Sc", "3a", 0, 0, 0], ["Ti", "3b", 0, 0, 0.5], ["N", "6c", 0, 0, 0.2454]], "relaxed_in": "r²SCAN", "starting_structure": "a calculated one, made by putting other elements into a structure from the Materials Project or the Crystallography Open Database and relaxing it with the learned potential PET-OMat", "slab": {"atoms": 24, "thickness_A": 15.2, "surface_cell": {"a": 3.07, "b": 5.31, "gamma": 90.0}}}, "values": {"surface_energy_J_per_m2": 3.15, "work_function_eV": 3.63, "tensile_surface_stress_averaged_over_directions_N_per_m": 1.6, "outer_atoms_move_out_from_slab_middle_A": {"Sc": -0.21}}, "ground_state": {"method": "r²SCAN", "program": "dft", "energy_above_hull_meV_per_atom": 0, "magnetic_order": "none"}, "run_times": {"this_property": ["The learned potential PET-OMat, first guess at the structure, which DFT may not use (4 atoms): 11 s on 4 vCPUs (AMD EPYC).", "The learned potential PET-OMat, screening and relaxations of candidate slabs, 3 runs (at most 112 atoms): from 24 s (1 face) to 53 s (12 faces) on 16 vCPUs, summing to 1.8 min.", "r²SCAN relaxation in a fixed cell (28 atoms, 72 k-points, cell with vacuum, 5 steps): 18 s on 16 vCPUs (AMD EPYC).", "r²SCAN single point (28 atoms, 162 k-points, cell with vacuum): 46 s on 16 vCPUs (AMD EPYC).", "r²SCAN single point (4 atoms, 4,860 k-points): 29 s on 4 vCPUs (Intel Xeon 6975P-C).", "r²SCAN relaxation in a fixed cell, 3 runs (cell with vacuum): from 23 s (24 atoms, 84 k-points, 6 steps) to 59 s (48 atoms, 42 k-points, 5 steps) on 16 vCPUs (AMD EPYC), summing to 2.3 min.", "r²SCAN single point, 4 runs: from 21 s (8 atoms, 2,475 k-points) to 71 s (24 atoms, 198 k-points, cell with vacuum) on 16 vCPUs (AMD EPYC), summing to 2.4 min.", "r²SCAN single point (4 atoms, 4,950 k-points): 60 s on 4 vCPUs (Intel Xeon).", "r²SCAN single point (48 atoms, 99 k-points, cell with vacuum): 2.5 min on 16 vCPUs (AMD EPYC).", "Together these used 2.8 vCPU-hours.", "These runs were for 4 cuts of its faces together."]}}